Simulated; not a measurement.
{"material": "amorphous SnO₂", "defect": "P in place of Sn", "method": "These results are calculated by density functional theory, in the hybrid HSE06 unless a key names another functional. The film is modelled by 6 periodic cells, with no surface, which were chosen from 8 for a low energy and a wide gap. First the learned potential PET-MAD-S 1.6 quenched them from the melt at about 60 K/ps, with springs to keep hot anions from pairing. r²SCAN then aged each by keeping whichever of over 100 local disturbances lowered it, and r²SCAN+rVV10 relaxed it to zero stress. Plain r²SCAN then relaxed its atoms once more. Each site is a random Sn atom of a cell. The film only relaxes about the defect, and isn't melted or annealed with it, so an impurity that was there during growth may be bonded otherwise. Our plane-wave PAW DFT code relaxed each charge at fixed volume and spin, first in r²SCAN (500 eV) from distorted starts and from the neighbouring charges' structures, and then in HSE06 (450 eV) from the best of those, at the k-point (¼, ¼, ¼), with Γ too for the band edges. Spin–orbit coupling and zero-point motion are left out. Charged cells have Kumagai and Oba's correction, and vertical levels that of Gake et al., both in our own code, with the film's dielectric constants from perturbation theory in r²SCAN, at Γ in one to three of its cells.", "known_error": "In our tests, mostly on vacancies, H and main-group guests in oxides and nitrides, a site's thermodynamic level in HSE06 moved by 0.05 eV in VASP at the same structures (root mean square), by 0.2 in a cell four times as large, and by 0.2 with 60% more starts, which moved a mean of six sites by 0.1. Most hardly moved, and a few by 1 eV or more. Those starts moved HSE06's vertical levels by 0.4 eV, and formation energies in both HSE06 and r²SCAN by 0.2, apart from two sites in Si₃N₄. Where we compared them, HSE06's gaps of such cells lay from about 1.5 eV under measured ones (SiO₂ and AlN) to about 1 over (Nb₂O₅), so whether a level near an edge is in a real film's gap isn't settled.", "check_against_measurements": "In HSE06, eleven vertical levels in amorphous oxides were 0.9 eV from measured absorption, photoemission and detrapping energies (root mean square), which misses our bar of 0.6, though an absorption also has the attraction that these leave out. The error in a change was 1.2 eV, against 2.1 for predicting none. HSE06's thermodynamic levels in two silicate glasses failed against redox potentials in melts: under 80% of pairs were in order, and changes were worse than predicting none. A melt compensates each charge and these cells don't, and the errors follow the defect's charge, by about 1 eV for each unit.", "warnings": [], "definitions": "A level is the Fermi level at which two relaxed charges are equal in energy, whatever barrier lies between them. A vertical level keeps the atoms of its first charge, and has no attraction between electron and hole. Each method's edges are its own highest filled and lowest empty levels of the same cell with nothing added. They can be tail states, and they and the film's own traps can lie on the miscoordinated atoms that a fast quench leaves. U is the level at which a charge gains an electron less that at which it loses one. It is given only at sites where every carrier is on or beside the defect, and the spin on the P changes in both steps with no bond between anions made or broken, so its mean needn't be the difference of the mean levels. A carrier counts as spread if under about half of it lies in a sphere of 15 atoms' volume. So small a cell can't hold a shallow, hydrogen-like state. A state with no unpaired electron is spin-restricted. Each method has its own state of each charge, which is the lowest that it found, except that one with a spread carrier has to be 0.7 eV lower to count, and one with a carrier trapped elsewhere 0.5 eV. Charges that weren't tried can be lower, as the film itself can trap further carriers. A bond is any contact within 0.45 Å of the covalent radii's sum that no third atom bridges at over 80°. Formation energies have the Fermi level at the method's own valence edge, and exchange atoms with black P and grey Sn. They leave out what the glass itself gained, where undoing the defect shows a gain. If the P held all the change, its formal valence would be the charge plus 4.", "charges_tried": ["+1", "0", "−1"], "sites": 6, "levels": [{"charges": "+1/0", "above_valence_edge_in_hse06_ev": {"mean": 2.86, "standard_deviation": 0.19, "sites": 2}, "below_conduction_edge_in_hse06_ev": {"mean": -0.48, "standard_deviation": 0.19, "sites": 2}, "above_valence_edge_by_site_in_hse06_ev": [null, null, 2.99, null, null, 2.72], "above_valence_edge_in_r2scan_ev": {"mean": 1.79, "sites": 1}, "notes_on_hse06": ["At 4 of the 6 sites there is no value, as a carrier is spread over the cell at charge 0.", "At 2 of the 6 sites it lies above the conduction edge, so charge 0 is at best metastable.", "At 2 of the 6 sites a carrier lies mainly on the film's atoms beyond the defect's first neighbours at charge 0, in a trap that the film has anyway or that the defect made."]}, {"charges": "0/−1", "above_valence_edge_in_hse06_ev": {"mean": 2.6, "standard_deviation": 0.17, "sites": 2}, "below_conduction_edge_in_hse06_ev": {"mean": -0.22, "standard_deviation": 0.17, "sites": 2}, "above_valence_edge_by_site_in_hse06_ev": [null, null, 2.72, null, null, 2.48], "above_valence_edge_in_r2scan_ev": {"mean": 1.75, "sites": 1}, "notes_on_hse06": ["At 4 of the 6 sites there is no value, as a carrier is spread over the cell at charge 0 and −1.", "At 2 of the 6 sites it lies above the conduction edge, so charge −1 is at best metastable.", "At 2 of the 6 sites a carrier lies mainly on the film's atoms beyond the defect's first neighbours at charge 0 and −1, in a trap that the film has anyway or that the defect made."]}, {"charges": "+1/−1", "above_valence_edge_in_hse06_ev": {"mean": 2.73, "standard_deviation": 0.18, "sites": 2}, "below_conduction_edge_in_hse06_ev": {"mean": -0.35, "standard_deviation": 0.18, "sites": 2}, "above_valence_edge_by_site_in_hse06_ev": [null, null, 2.85, null, null, 2.6], "above_valence_edge_in_r2scan_ev": {"mean": 1.88, "standard_deviation": 0.16, "sites": 2}, "notes_on_hse06": ["At 4 of the 6 sites there is no value, as a carrier is spread over the cell at charge −1.", "At 2 of the 6 sites it lies above the conduction edge, so charge −1 is at best metastable.", "At 2 of the 6 sites a carrier lies mainly on the film's atoms beyond the defect's first neighbours at charge −1, in a trap that the film has anyway or that the defect made."]}], "states_in_hse06": [{"charge": "+1", "sites_where_it_is_the_lowest_of_the_charges_tried_somewhere_in_the_gap": 6, "sites_by_unpaired_electrons": {"0": 6}, "bonds_of_the_added_P": {"O": {"mean_number": 4.0, "mean_length_angstrom": 1.54}}, "formation_energy_in_r2scan_ev": {"mean": -2.65, "standard_deviation": 0.49, "sites": 6}}, {"charge": "0", "sites_by_where_its_carriers_lie": {"some spread over the cell": 4, "some trapped elsewhere in the film": 2}, "sites_where_it_is_the_lowest_of_the_charges_tried_somewhere_in_the_gap": 0, "sites_by_unpaired_electrons": {"1": 2}, "sites_by_element_with_most_spin": {"Sn": 2}, "spin_on_the_added_P_where_the_state_has_unpaired_electrons": {"mean": 0.0, "standard_deviation": 0.0, "sites": 2}, "bonds_of_the_added_P": {"O": {"mean_number": 4.0, "mean_length_angstrom": 1.54}}, "formation_energy_in_r2scan_ev": {"mean": -0.8, "sites": 1}}, {"charge": "−1", "sites_by_where_its_carriers_lie": {"some spread over the cell": 4, "some trapped elsewhere in the film": 2}, "sites_where_it_is_the_lowest_of_the_charges_tried_somewhere_in_the_gap": 0, "sites_by_unpaired_electrons": {"0": 2}, "bonds_of_the_added_P": {"O": {"mean_number": 4.0, "mean_length_angstrom": 1.54}}, "formation_energy_in_r2scan_ev": {"mean": 1.52, "standard_deviation": 0.8, "sites": 2}}], "film": {"cells": 6, "atoms_in_a_cell": {"O": 70, "Sn": 35}, "atoms_of_all_its_cells_by_number_of_bonds_in_r2scan": {"O": {"2": 32, "3": 369, "4": 19}, "Sn": {"5": 31, "6": 161, "7": 18}}, "density_in_r2scan_rvv10_g_per_cm3": 6.65, "static_dielectric_constant_in_r2scan": 14.85, "electronic_dielectric_constant_in_r2scan": 4.44, "gap_in_hse06_ev": 2.31, "gap_in_r2scan_ev": 1.22, "cells_found_to_trap_one_hole_stably_with_nothing_added_in_hse06": "6 of 6", "level_of_that_hole_above_valence_edge_in_hse06_ev": {"mean": 0.95, "standard_deviation": 0.16, "sites": 6}, "cells_found_to_trap_one_electron_stably_with_nothing_added_in_hse06": "0 of 6"}, "run_times": ["a batch of r²SCAN relaxations in our DFT code, 77 runs (105 atoms): 14 to 841 s each on 16 vCPUs (AMD EPYC, Intel Xeon).", "a batch of r²SCAN single points in our DFT code, 6 runs (105 atoms): 9 to 14 s each on 16 vCPUs (AMD EPYC).", "a batch of HSE06 relaxations in our DFT code, 34 runs (105 atoms): 95 to 754 s each on 16 vCPUs (AMD EPYC).", "a batch of HSE06 single points in our DFT code, 6 runs (105 atoms): 34 to 45 s each on 16 vCPUs (AMD EPYC)."]}